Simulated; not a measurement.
{"formula": "IrCu2Zn5", "space_group": "I4/mmm", "property": "plasma frequency and Fermi velocity", "method": {"name": "r²SCAN", "program": "The DFT code and BoltzTraP2 26.3.1", "known_error": "In our tests on 28 metals, its plasma frequencies missed the measured ones by 13% in the median and were mostly too high, most of all in the magnets Fe and FeSn, at 1.7 and 2.6 times the measured."}, "notes": ["BoltzTraP2 interpolated the bands from 1183 irreducible k-points. The sums over the Fermi surface are at 300 K, without spin–orbit coupling. The plasma frequency is Drude's, unscreened. All electrons are taken to have one mean free path λ, which isn't calculated. Correlations that make electrons heavier are left out."], "structure": {"cell": {"a": 3.85, "c": 14.044}, "sites": [["Ir", "2a", 0, 0, 0], ["Cu", "4e", 0, 0, 0.2466], ["Zn", "2b", 0, 0, 0.5], ["Zn", "8g", 0, 0.5, 0.1306]], "relaxed_in": "r²SCAN", "starting_structure": "a calculated one from the Alexandria database"}, "values": {"plasma_frequency_eV": 6.57, "rms_fermi_velocity_1e5_m_per_s": 9.27, "resistivity_times_mean_free_path_1e-16_ohm_m2": 10.9, "lowest_plasma_frequency_eV": 5.1, "highest_plasma_frequency_eV": 7.19, "resistivity_times_mean_free_path_along_best_axis_1e-16_ohm_m2": 9.14, "resistivity_times_mean_free_path_along_worst_axis_1e-16_ohm_m2": 17.9}, "ground_state": {"method": "r²SCAN", "program": "dft", "energy_above_hull_meV_per_atom": 20, "magnetic_order": "none"}, "notes_on_the_results": {"notes": ["The plasma frequency is 7.19 eV in the ab plane and 5.10 along c, with a root mean square of 6.57. On their own k-mesh, these sums have 0.25 states per eV and atom at the Fermi level.", "The resistivity times λ is 9.14 × 10⁻¹⁶ Ω m² in the ab plane and 17.9 along c, with a harmonic mean of 10.9."]}, "run_times": {"this_property": ["r²SCAN single point with band energies, 2 runs (8 atoms, 400 k-points): 14 s (bands at 87 k-points) and 17 s (bands at 180 k-points) on 4 vCPUs (AMD EPYC).", "r²SCAN single point with band energies, 5 runs (8 atoms, 400 k-points): from 9 s (bands at 525 k-points) to 18 s (bands at 1,183 k-points) on 16 vCPUs (AMD EPYC), summing to 68 s.", "BoltzTraP2, band interpolation and Boltzmann transport, 4 runs (8 atoms, 5 bands): from 10 s (525 irreducible k-points) to 16 s (1,183 irreducible k-points) on 4 vCPUs (AMD EPYC), summing to 50 s.", "Together these used 24 vCPU-minutes."]}}